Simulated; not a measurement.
{"formula": "GeSi", "space_group": "F-43m", "property": "point defect", "of": {"defect": "As on Si's site"}, "method": {"name": "r²SCAN supercell at one k-point, searched from several starting structures in PBEsol, corrected for its size, and set against HSE06's band edges", "program": "VASP 6.6.1, with our DFT code for the band edges and the permittivity, and pydefect 0.10.1 for the correction", "known_error": "Twenty donors' levels were 0.15 eV from measured ones on average, but the seven deeper than 0.1 eV were 0.4 off and the worst 1.4; formation energies were 0.5 eV off for Schottky and Frenkel pairs, nearly all in halides, and a like calculation of neutral oxygen vacancies was 0.8 eV off."}, "notes": ["Charges from +1 to −1 were calculated, in a supercell of 54 atoms whose images lie 11.8 Å apart. There, at one mean-value k-point, away from Γ, VASP relaxed eleven defect structures with PBEsol, and then, with r²SCAN, the best at each charge that the defect held. A relaxation stops, often at its first step in the second functional, once it is predicted to gain under 4 meV more in the first or 8 meV in the second, and that gain is counted. One that runs out of steps may have up to 50 meV left. The size correction (after Kumagai and Oba) uses a static permittivity of 13.0.", "Only the nearest neighbours are listed, so longer bonds may be left out."], "caution": "Some of these results are doubtful; see the notes after them.", "values": {"host_band_gap_eV": 1.1, "stable_charges": [1, 0], "further_charges_may_be_stable": true, "transition_levels": [{"charges": "+1/0", "above_valence_band_eV": null, "below_conduction_band_eV": null}], "formation_energy_with_fermi_level_at_valence_band_top_eV": {"+1": 0.03, "0": null}, "formation_energy_with_fermi_level_in_mid_gap_eV": 0.58, "growth_for_these_energies": {"favours_the_defect": "most", "chemical_potentials_from_elements_at_0_K_eV": {"As": -0.25, "Si": 0.0}, "in_equilibrium_with": ["the phases into which the crystal would decompose, in its place", "elemental Si", "solid SiAs (structure by analogy)"]}}, "structure": {"cell": {"a": 5.545}, "sites": [["Ge", "4a", 0, 0, 0], ["Si", "4c", 0.25, 0.25, 0.25]], "relaxed_in": "r²SCAN", "starting_structure": "a calculated one from the Materials Project"}, "ground_state": {"method": "r²SCAN", "program": "our DFT code", "energy_above_hull_meV_per_atom": 13, "magnetic_order": "none"}, "notes_on_the_results": {"notes": ["Aligned by the mean electrostatic potential, HSE06's valence-band top lies 0.20 eV below r²SCAN's, and its conduction-band bottom 0.13 eV above r²SCAN's, whose gap is 0.78 eV with the supercell's settings. Unless it is said below, a deep level stays put while those edges move, so its depth changes by that edge's shift.", "The level (+1/0) isn't settled: at a charge of 0, the search for a trapped electron found only one that has at most a quarter of its orbital on any one atom, and whose depth this method can't give. It isn't known whether the defect can turn negative.", "At a charge of +1, it has 4 Ge at 2.49 Å, where Si had 4 Ge at 2.40 Å.", "These energies put the crystal 13 meV per atom above its competing phases of other formulas, which is within the functional's error, so it is taken as level with them, which narrows the chemical potentials' range or fixes them.", "These further numbers aren't settled. By r²SCAN's own states, at +1, 0 and −1, (+1/0) lies 0.07 eV inside the conduction band. A carrier in a wide orbital is counted from its band edge there, and moves with it from r²SCAN to HSE06. The energy of an electron in a wide orbital depends on the cell. At its one k-point, the perfect crystal's lowest empty level lies 0.43 eV above the conduction-band bottom. At a charge of 0 the search for a trapped electron found one that is bound by 0.06 eV, but only 18% of it lies on its leading atom. The distortion that traps the electron costs 0.10 eV, so that its light would peak at 0.94 eV.", "These numbers aren't settled, and are only for information. With the Fermi level at the valence-band top, the formation energy came out at 1.11 eV or less at a charge of 0. A bound isn't a run's energy, but that of the next charge with a weakly bound carrier added.", "With the Fermi level at the valence-band top, the formation energy is 2.71 eV at a charge of −1. By these runs that charge is never stable, and in a larger cell the defect may not keep it.", "Another form of this crystal is 5 meV per atom lower, so this one may be unstable to a distortion that this supercell can't hold.", "The remaining notes are on the crystal's structure and ground state.", "At its size, the gap in r²SCAN is typically 20 to 40% too narrow, by our tests, and can be under half the real one."]}, "run_times": {"this_property": ["Our DFT code, r²SCAN single point (2 atoms, 6×6×6 k-mesh): 2 s on 4 vCPUs (AMD EPYC 9R05).", "Our DFT code, HSE06 single point with band energies (2 atoms, 7×7×7 k-mesh, bands at 2 k-points): 6 s on 16 vCPUs (AMD EPYC).", "Our DFT code, r²SCAN single point with band energies (2 atoms, 432 k-points, bands at 4 k-points): 3 s on 4 vCPUs (Intel Xeon 6975P-C).", "Our DFT code, r²SCAN DFPT Γ-point phonons, permittivity and Born charges with their ground state (2 atoms, 7×7×7 k-mesh, 10×10×10 k-mesh for the density and further k-points of its own for the field's response): 12 s on 4 vCPUs (Intel Xeon 6975P-C).", "pydefect, finite-size charge corrections, 15 runs: 2 to 3 s each on 4 vCPUs, summing to 31 s.", "Its runs, timed or not, include those on the perfect crystal, and any on an element, but not those behind its hull of competing phases."]}}